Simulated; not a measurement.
{"formula": "LaMg4Co", "space_group": "Pmma", "property": "optical response and colour of a metal", "method": {"name": "r²SCAN", "program": "dft", "known_error": "In our tests on 21 metals, its reflectance near 633 nm missed the measured one by 4 percentage points in the median, but by 19 to 28 in copper, TiN and AuAl₂, and in an earlier test by 38 in VN."}, "notes": ["The spectrum is that of independent particles, without local fields or spin–orbit coupling. The free electrons' damping isn't calculated, but taken as 0.1 eV. The transitions between bands are smeared by 0.1 eV, and their lifetimes, which would smooth peaks and dips, are left out.", "A reflectance is a flat surface's at normal incidence, and the colour is that of its mirror reflection in daylight. They and ε are means over polarisations. The film is free-standing and has that mean ε, and the sunlight is AM1.5G. The sphere is far smaller than the wavelength, and a value for a range is a mean over photon energy.", "r²SCAN misplaces the f levels of La, so the transitions from or to them are unreliable.", "The lowest plasmon is taken as the first energy at which ε₁ rises through zero with an ε₂ under 2, or under 5 if that zero is sharp. The strongest peak of energy loss can lie far higher. Over 8 eV ε₁ often grazes zero, so the plasmon can be many eV wide, and another zero could have counted. Its energy hasn't been tested against measurement.", "The remaining notes are on the crystal's structure and ground state.", "r²SCAN puts the magnetic metals Cr, Fe and Co too low in energy beside many of their compounds, so one that has been made can seem unstable, most of all where that element is among its competing phases."], "values": {"unscreened_plasma_energy_of_free_electrons_eV": 3.27, "least_unscreened_plasma_energy_over_polarisations_eV": 2.89, "polarisation_of_plasmon_and_onset": "along b", "lowest_plasmon_eV": 11.01, "interband_onset_eV": null, "reflectance_percent": {"450 nm": 56, "550 nm": 61, "633 nm": 61, "650 nm": 61}, "permittivity_at_633_nm": {"ε1": -7.3, "ε2": 21}, "interband_ε2": {"0.5 eV": 71, "0.75 eV": 49, "1 eV": 35, "1.25 eV": 29, "1.5 eV": 25, "2 eV": 20, "3 eV": 11, "5 eV": 3.7}, "plasmonic_quality_−ε1/ε2_at_633_nm": 0.35, "colour_CIELAB": {"L*": 82, "a*": 0, "b*": 4, "C*": 4}, "sunlight_absorbed_by_an_opaque_piece_percent": 38, "daylight_through_a_10_nm_film_percent": 25, "width_of_hyperbolic_range_eV": 0.0, "absorption_of_a_small_sphere_in_water_um2_per_um3": {"400 to 700 nm": 18, "700 to 1350 nm": 5.4}, "mean_interband_ε2_from_800_to_2500_nm": 40}, "structure": {"cell": {"a": 8.185, "b": 4.617, "c": 7.195}, "sites": [["La", "2e", 0.25, 0, 0.4427], ["Mg", "2a", 0, 0, 0], ["Mg", "2f", 0.25, 0.5, 0.0421], ["Mg", "4j", 0.0601, 0.5, 0.7086], ["Co", "2e", 0.25, 0, 0.7543]], "relaxed_in": "r²SCAN", "starting_structure": "a calculated one from the Alexandria database"}, "ground_state": {"method": "r²SCAN", "program": "dft", "energy_above_hull_meV_per_atom": 100, "magnetic_order": "none"}, "notes_on_the_results": {"notes": ["The free electrons' plasma energy is 3.27 eV (3.0 along a, 3.9 along b and 2.9 along c). The plasmon is given for light polarised along b, where the crystal conducts best. With the transitions between bands, the lowest plasmon lies at 11.01 eV, where that polarisation's ε₁ rises through zero and ε₂, with the free electrons' part, is 0.39.", "For light polarised along b, the ε₂ of the transitions between bands is already over 1 at 0.3 eV, the lowest energy that is looked at, so no onset is given. A clear window, in which it stays under 1 just above the plasmon, is looked for only where the plasmon lies under 5 eV.", "At 633 nm, by axis, ε is −3.5 + 20i along a, −6.7 + 17i along b and −12 + 26i along c. Depending on the polarisation, it reflects 57% along a, 60% along b and 67% along c, a contrast of 10 points.", "The absorption of a small sphere of it in water has no strong, clear peak between 0.5 and 5 eV, but rises to 142 μm² per μm³ by 5 eV. The sphere's plasmon needs ε₁ near −3.5 and a small ε₂.", "From 0.42 eV to 0.79 eV, ε₁ is negative for one polarisation and positive for another, and that is the widest of several such stretches. But to count as hyperbolic it has to be larger in size than ε₂ in both, and no such range is 0.05 eV wide. Within that stretch it comes nearest at 0.59 eV, where ε is −16 + 84i along a, −43 + 59i along b and 13 + 67i along c."]}, "run_times": {"this_property": ["r²SCAN single point with independent-particle optics (12 atoms, 224 k-points, 112-point k-mesh for the optics, 181 bands, k·p interpolation between the k-points): 2.2 min on 4 vCPUs (AMD EPYC)."]}}